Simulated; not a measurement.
{"formula": "TaS2", "space_group": "R3m", "property": "orbital make-up of the electronic states", "method": {"name": "r²SCAN+rVV10, with Löwdin's projections of the states", "program": "our DFT code", "known_error": "In our tests on 61 crystals, our DFT code and VASP agreed within 0.05 eV on a centre and 1 point on a share nine times in ten, but another choice of orbitals often changes a share by 10 to 60% of itself, and typically moves a centre by 0.1 eV, or by 0.3 for an early metal's d and 0.7 for a metal's p."}, "notes": ["Our DFT code projects the states on free atoms' orbitals, made orthogonal by Löwdin's method, and our own script averages over energy, so counts and shares are approximate.", "A shell's centre is the mean energy of the middle 80% of its filled states, over all its element's atoms, and its marks are the means around their 10% and 90% points. Its count includes its share of the bonds, so a formally empty shell has one too.", "Energies are from the Fermi level, and states are counted down to −17 eV. A shell may have gaps between its marks, so its centre is a mean and needn't be a level. Weight in a distant band can pull a mark far out, and the centre too.", "Densities of states are of both spins, and are converged to about 5%, except beside narrow peaks and in dips. Those at the Fermi level are averaged over about 0.1 eV, so beside a steep edge they take in its tail.", "The rest of the states lies in shells that aren't named, such as most elements' outer s, or in no orbital, as between the atoms. Most metals' empty p shells aren't projected on, so their neighbours' counts and shares take in part of that weight.", "These states are calculated without spin–orbit coupling, which would split Ta 5d."], "caution": "The crystal's structure or ground state is in some doubt; see the notes after the results.", "values": {"filled_shells": {"Ta 5d": {"electrons_per_atom": 3.8, "centre_eV": null, "lower_mark_eV": null, "upper_mark_eV": -0.4}, "S 3p": {"electrons_per_atom": 4.4, "centre_eV": -3.74, "lower_mark_eV": -5.9, "upper_mark_eV": -1.7}}, "states_at_the_fermi_level_per_eV_per_atom": 0.54, "mean_states_per_eV_per_atom_in_ranges_from_the_fermi_level": {"−1.5 to 0 eV": 0.3, "−0.3 to 0 eV": 0.48, "0 to 0.3 eV": 0.55, "0 to 1.5 eV": 0.34}, "shares_at_the_fermi_level_percent": {"Ta 5d": 73, "S 3p": 22, "the rest": 6}, "states_at_the_fermi_level_per_eV_per_atom_of_its_element": {"Ta 5d": 1.17, "S 3p": 0.18}}, "structure": {"cell": {"a": 3.344, "c": 36.008}, "sites": [["Ta", "3a", 0, 0, 0], ["Ta", "3a", 0, 0, 0.166], ["S", "3a", 0, 0, 0.2909], ["S", "3a", 0, 0, 0.4564], ["S", "3a", 0, 0, 0.5423], ["S", "3a", 0, 0, 0.7091]], "relaxed_in": "r²SCAN+rVV10", "starting_structure": "a calculated one from the Materials Project"}, "ground_state": {"method": "r²SCAN+rVV10", "program": "our DFT code", "energy_above_hull_meV_per_atom": 6, "magnetic_order": "ferromagnetic"}, "notes_on_the_results": {"notes": ["Part of Ta 5d lies far down, among the s bands, which pull its lower mark down to −10.3 eV, and can pull its centre too, which comes out at −3.90 eV, so neither is given as a value.", "Within 1.5 eV of the Fermi level the density of states, per eV and atom and averaged over about 0.1 eV, is highest (0.56) at −0.05 eV. It stays above half of that from −0.68 to +0.58 eV. Within 1.5 eV of the Fermi level it is lowest (0.15) at −1.10 eV.", "The remaining notes are on the crystal's structure and ground state.", "The crystal lies 6 meV per atom above another structure of this formula, a measured one (COD 9007815) in space group P6_3/mmc.", "DFT often gives a metal weak moments that the real one lacks, so this one's may not be real."]}, "run_times": {"this_property": ["Our DFT code, r²SCAN+rVV10 single point with density of states, 3 runs (6 atoms, 23×23×23 k-mesh for the density of states, spin-polarised): from 86 s (12×12×12 k-mesh) to 3.8 min (19×19×19 k-mesh) on 16 vCPUs (AMD EPYC), summing to 7.2 min."]}}